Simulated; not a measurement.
{"formula": "Na6HF5", "space_group": "C2/m", "property": "spin–orbit splittings at the band edges", "method": {"name": "r²SCAN with spin–orbit coupling", "program": "dft", "known_error": "In our tests on 11 semiconductors with no atom heavier than tellurium, r²SCAN's split-off energies were typically 5% under the measured ones (in Carrier and Wei, arXiv:cond-mat/0403409), while its gaps are usually too narrow, and its spin splittings have had only one test against measurement (Sakano et al., arXiv:1205.3005)."}, "notes": ["The bands, and so the gap, were made self-consistent with spin–orbit coupling, with no atom moved.", "The crystal has an inversion, which with time reversal keeps every level twofold, so no band's spins are split.", "Coordinates of k are in the reciprocal axes of the conventional cell.", "The remaining notes are on the crystal's structure and ground state.", "The gap in r²SCAN is typically 20 to 30% too narrow, by our tests."], "values": {"r²SCAN_gap_without_the_coupling_eV": 6.0, "r²SCAN_gap_with_the_coupling_eV": 6.0, "valence_top_at": "zone-boundary point k = (0, 1, 0.5)", "conduction_bottom_at": "zone-boundary point k = (0, 0, 0.5)", "valence_spin_splitting_meV": 0, "valence_spin_splitting_coefficient_α_eV_Å": 0, "conduction_spin_splitting_meV": 0, "conduction_spin_splitting_coefficient_α_eV_Å": 0}, "structure": {"cell": {"a": 5.659, "b": 9.801, "c": 5.659, "beta": 109.49}, "sites": [["Na", "4i", 0.2527, 0, 0.7472], ["Na", "8j", 0.2478, 0.3316, 0.7488], ["H", "2a", 0, 0, 0], ["F", "2d", 0, 0.5, 0.5], ["F", "4g", 0, 0.3334, 0], ["F", "4h", 0, 0.1669, 0.5]], "relaxed_in": "r²SCAN", "starting_structure": "a calculated one from the Alexandria database"}, "ground_state": {"method": "r²SCAN", "program": "dft", "energy_above_hull_meV_per_atom": 3, "magnetic_order": "none"}, "notes_on_the_results": {"notes": ["Without the coupling, neither edge is a threefold level that lies clear of the other bands, so no split-off energy is given."]}, "run_times": {"this_property": ["r²SCAN+SOC single point with band energies (12 atoms, 4×4×4 k-mesh, with a search for the band edges over many further k-points): 7 s on 16 vCPUs (AMD EPYC)."]}}